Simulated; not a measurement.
{"formula": "NdBr3", "space_group": "Cmcm", "property": "large polarons", "method": {"name": "r²SCAN+rVV10, by Fröhlich's model and Feynman's solution of it, from the band masses, the Born charges and the vibrations at Γ, with the response to a field in r²SCAN", "program": "our DFT code", "known_error": "In our tests on six simple semiconductors and halides, the electrons' coupling lay within 20% of the value that follows from measurements in five (listed by Devreese, arXiv:cond-mat/0004497) and was half of it in CuCl (whose measured phonon we took from memory), and holes, edges of d or f bands and compounds of Pb, Bi or Po weren't tested; none of those tests used our PAW files with 4f in the core."}, "notes": ["Spin–orbit coupling is left out. Where an edge is made of the levels of Br, other than s levels, it can change that carrier's mass severalfold, and the other values change with the mass.", "With 4f held in the core, the band edges are those of the other electrons, and the real crystal may have a 4f level between them.", "Masses are in electron masses, at the polar phonons' energy from each band edge, and α is the Fröhlich coupling. The model leaves out short-range forces, which can trap a carrier whatever its α.", "Here k is in the reciprocal vectors of the cell that is given.", "The remaining notes are on the crystal's structure and ground state.", "Nd is calculated as trivalent, with its 4f electrons held in the core, so their moment and levels are left out. Its PAW file is pslibrary's, regenerated with an added f projector that was set by agreement with VASP.", "The gap in r²SCAN+rVV10 is usually too narrow, but the 4f levels that are left out, above all Pr's and Tb's, can really lie inside a wide gap, and make the real one narrower still."], "structure": {"cell": {"a": 4.113, "b": 12.658, "c": 9.165}, "sites": [["Nd", "4c", 0, 0.2433, 0.25], ["Br", "4c", 0, 0.5801, 0.25], ["Br", "8f", 0, 0.1447, 0.5648]], "relaxed_in": "r²SCAN+rVV10", "starting_structure": "a calculated one from the Materials Project"}, "values": {"electron_frohlich_coupling": 2.94, "electron_polaron_binding_meV": 68, "electron_polaron_mass_m_e": 2.0, "hole_frohlich_coupling": 2.99, "hole_polaron_binding_meV": 70, "hole_polaron_mass_m_e": 2.2, "mean_longitudinal_polar_phonon_meV": 22}, "ground_state": {"method": "r²SCAN+rVV10", "program": "our DFT code", "energy_above_hull_meV_per_atom": 0, "magnetic_order_without_4f_moments": "none"}, "notes_on_the_results": {"notes": ["ε∞ is 4.20 and ε₀ is 8.24, and 1/ε∞ − 1/ε₀, as a mean over directions, is 0.113. The longitudinal polar modes that screen most lie between 17 and 24 meV.", "Electrons, at the zone-boundary point k = (0, 1, 0): the conductivity mass is 1.1, and α uses ⟨√m⟩² = 1.1. Summed over the polar modes, α is 2.94, and with a mean phonon of 22 meV the length √(ħ/2mω) is 12.6 Å. The polaron is bound by 67.5 meV, and its mass is 2.0.", "Holes, at Γ: the conductivity mass is 0.88, and α uses ⟨√m⟩² = 1.2. Summed over the polar modes, α is 2.99, and with a mean phonon of 22 meV the length √(ħ/2mω) is 12.0 Å. The polaron is bound by 69.8 meV, and its mass is 2.2. With the band's anisotropy, the coupling adds to the polaron's mass, to first order, as α = 4.41 would in a round band. By direction and band, the masses run from about 0.32 to 3.5 or more, so one mass stands for them only roughly. The band is no ellipsoid, and by a rough estimate its warping could change the polaron's mass by a tenth to a fifth.", "Each band within 0.12 eV of an edge is calculated out to 0.4 Å⁻¹ from it, and interpolated smoothly between the calculated directions. The conductivity mass is from the carriers' mean squared speed in those bands, by Boltzmann's weights. Their kT is set to two fifths of the phonons' energy, so that a parabolic band's current would be carried at that energy.", "For the coupling and the range of masses, a band is taken as a parabola in each direction, which understates α and the polaron's mass where it flattens further out. Where it doesn't reach the phonons' energy, the parabola is fitted where it comes nearest to that, and is rough. In the coupling, a split-off band counts by its Boltzmann factor at 300 K, or is left out if it's over 0.04 eV away and flat in some direction. A polaron's mass is the conductivity mass times the factor that Feynman's whole solution gives for the ellipsoid that best fits its band."]}, "run_times": {"this_property": ["Our DFT code, r²SCAN+rVV10 finite-difference Γ-point phonons with their ground state (8 atoms, 48 k-points): 2.2 min on 16 vCPUs (AMD EPYC).", "Our DFT code, r²SCAN DFPT permittivity and Born charges with their ground state (8 atoms, 48 k-points, 192-point k-mesh for the field's response in a reduced basis, 320-point k-mesh for the sum of the electric susceptibility): 61 s on 16 vCPUs (AMD EPYC).", "Our DFT code, r²SCAN+rVV10 single point with band energies, 2 runs (8 atoms, 48 k-points, bands at 56 k-points): 12 s each on 4 vCPUs.", "Together these used 53 vCPU-minutes."]}}